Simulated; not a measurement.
{"material": "amorphous C₈₃Si₁₇ at 2.499 g/cm³", "family": "covalent amorphous films", "design": {"base": "C", "second": "Si", "second_percent": 17, "third": null, "third_percent": 0, "fourth": null, "fourth_percent": 0, "packing": 83}, "nominal_atomic_percent": {"C": 83.0, "Si": 17.0}, "method": "One cell of this glass, which learned potentials quenched from the melt and DFT then relaxed. One cell's values scatter about the glass's. Springs hindered gas molecules from forming while it was hot, and where there is Si they also hinder any O from bonding to C or H. The density is an input. So fast a quench leaves far more dangling bonds than a real film has, and the composition may really crystallise or unmix. VASP then calculated the cells in r²SCAN+rVV10 at one k-point, without spin. A cell counts as relaxed if no force is over 0.15 eV/Å. A learned potential proposes how the ions follow a strain or a field, and directions in which it slides are pinned. That can leave one cell's modulus a fifth too high. The moduli are Voigt's averages, an upper bound. Neighbours are counted within 0.4 Å of the sum of their covalent radii but not across four-membered rings, and their means are over the atoms other than hydrogen. The mean bond length averages each kind of bond's median, and leaves out bonds to hydrogen. The formation energy is from the elements' crystals and molecules, whose runs had their own cutoff and k-meshes, with no correction. The electrons' responses are plain r²SCAN's. The spectrum is of independent electrons on a finer mesh, with the empty bands raised by HSE06's shift. The index is at 633 nm, from ε∞ in a finite field, with that spectrum's dispersion. A defect's absorption can pull a cell's index below √ε∞.", "check_against_measurements": {"summary": "Against measurements on deposited films, at their measured densities, this method's mean error, and its root-mean-square error in a change, were: Young's modulus 15% high and 31% (9 cases, and 4 with no value); index 31% high and 76% (10 cases, and 7 with no value); dielectric constant κ 4% low and 23% (13 cases, and 1 with no value). Over amorphous materials of all sorts, they were 1% high and 2% for 50 bond lengths, and 1% high and 13% for 53 coordination numbers. The index did no better than predicting no change. No formation energy or thermal conductivity was compared.", "properties": {"Young's modulus": {"bar": "missed, with an error in a change of 31%, against a bar of 22% and 143% for predicting no change", "least_change_taken_as_resolved": "37%"}, "dielectric constant κ": {"bar": "missed, with an error in a change of 23%, against a bar of 15% and 40% for predicting no change", "least_change_taken_as_resolved": "27%"}, "mean bond length": {"bar": "missed, with an error in a change of 2.7% among films, against a bar of 2% and 22% for predicting no change", "least_change_taken_as_resolved": "4%"}, "mean coordination number": {"bar": "missed, with an error in a change of 13% (15% among films), against a bar of 10% and 69% for predicting no change", "least_change_taken_as_resolved": "17%"}}, "failed": {"refractive index": "an error in a change of 76%, against a bar of 3.5% and 18% for predicting no change"}}, "atoms_in_the_cell": {"C": 83, "Si": 17}, "density_g_per_cm3": 2.499, "youngs_modulus_gpa": 278.991, "mean_coordination": 3.38, "mean_bond_length_angstrom": 1.64, "formation_energy_ev_per_atom": 0.525, "pressure_gpa": -0.419, "bulk_modulus_gpa": 165.168, "shear_modulus_gpa": 114.483, "failures": [], "structure_from_the_learned_potential": {"cubic_cell_side_angstrom": 9.932, "positions_angstrom": {"C": [[3.223, 1.45, 0.83], [3.05, 1.225, 5.151], [6.01, 9.754, 3.967], [9.136, 8.774, 3.194], [2.524, 0.052, 4.586], [8.687, 5.578, 9.844], [1.402, 3.05, 0.882], [0.646, 1.201, 4.042], [0.259, 0.883, 1.647], [7.756, 0.333, 1.628], [5.539, 1.381, 1.76], [6.35, 6.415, 6.478], [4.811, 9.322, 8.516], [7.383, 5.843, 7.237], [8.381, 0.226, 3.187], [8.623, 6.765, 9.171], [0.98, 8.742, 0.436], [1.178, 0.372, 8.37], [7.366, 0.497, 4.424], [1.94, 5.112, 9.665], [1.273, 9.9, 4.082], [3.399, 7.677, 4.308], [3.62, 9.153, 4.087], [1.81, 9.16, 9.141], [6.977, 1.65, 1.453], [7.712, 8.558, 6.212], [3.825, 7.446, 5.718], [1.34, 7.521, 3.013], [6.34, 2.154, 6.771], [9.065, 0.231, 0.958], [2.231, 2.236, 9.847], [8.449, 8.055, 9.876], [3.878, 9.847, 2.745], [6.44, 7.796, 5.95], [4.363, 0.976, 5.568], [1.686, 6.48, 9.441], [3.176, 8.026, 6.962], [8.402, 7.621, 3.389], [8.347, 6.773, 7.755], [2.891, 0.207, 1.637], [1.24, 4.784, 3.405], [0.135, 9.843, 7.39], [4.371, 3.296, 6.136], [1.194, 2.436, 4.396], [8.002, 9.869, 5.758], [5.197, 5.588, 6.319], [9.151, 4.071, 4.716], [1.32, 1.647, 8.779], [5.324, 4.23, 6.549], [4.976, 2.002, 6.235], [6.141, 9.656, 8.798], [2.155, 6.958, 3.976], [8.971, 0.732, 6.703], [5.19, 5.025, 3.028], [7.452, 4.47, 7.557], [3.198, 3.642, 5.47], [5.056, 8.439, 6.007], [8.555, 6.139, 3.243], [2.985, 5.061, 5.277], [8.694, 7.906, 7.007], [4.857, 9.589, 4.994], [0.824, 8.906, 3.028], [9.523, 1.246, 3.069], [9.529, 2.764, 2.68], [1.267, 7.26, 0.616], [4.518, 1.972, 0.952], [6.461, 3.623, 7.063], [9.386, 2.161, 6.419], [8.304, 5.08, 4.221], [4.318, 8.748, 7.316], [0.415, 3.59, 3.822], [2.431, 2.498, 5.041], [2.036, 5.575, 4.293], [1.509, 4.498, 0.929], [9.415, 8.954, 0.343], [0.035, 8.475, 7.311], [5.184, 0.419, 2.756], [1.24, 5.287, 2.068], [0.485, 2.367, 1.558], [1.197, 6.692, 1.886], [3.956, 5.976, 5.81], [8.716, 2.937, 5.499], [1.336, 9.683, 1.681]], "Si": [[8.697, 4.022, 8.858], [5.04, 3.385, 9.736], [2.818, 3.73, 8.69], [6.606, 7.924, 3.929], [7.959, 5.425, 1.557], [5.596, 5.231, 1.245], [4.953, 7.497, 0.991], [1.668, 7.732, 8.004], [7.24, 0.898, 7.844], [0.569, 2.991, 7.748], [6.548, 4.239, 3.901], [7.797, 3.221, 2.206], [3.532, 9.074, 9.895], [7.197, 2.391, 9.641], [7.079, 2.305, 4.982], [6.84, 8.873, 0.481], [4.794, 6.78, 3.215]]}}, "structure_relaxed_by_dft": {"cubic_cell_side_angstrom": 9.932, "positions_angstrom": {"C": [[3.203, 1.374, 0.823], [3.037, 1.213, 5.203], [6.003, 9.751, 3.947], [9.149, 8.784, 3.192], [2.505, 0.036, 4.655], [8.657, 5.575, 9.846], [1.425, 3.052, 0.909], [0.646, 1.203, 4.057], [0.263, 0.902, 1.664], [7.761, 0.346, 1.654], [5.523, 1.367, 1.746], [6.368, 6.399, 6.449], [4.849, 9.323, 8.476], [7.388, 5.849, 7.236], [8.377, 0.24, 3.166], [8.634, 6.765, 9.172], [0.994, 8.749, 0.444], [1.155, 0.377, 8.374], [7.357, 0.502, 4.398], [1.975, 5.106, 9.662], [1.26, 9.891, 4.124], [3.409, 7.678, 4.295], [3.601, 9.162, 4.107], [1.81, 9.179, 9.139], [6.967, 1.654, 1.462], [7.727, 8.559, 6.184], [3.847, 7.438, 5.687], [1.343, 7.533, 3.019], [6.36, 2.149, 6.751], [9.072, 0.253, 0.934], [2.21, 2.199, 9.859], [8.436, 8.037, 9.925], [3.839, 9.868, 2.762], [6.473, 7.778, 5.862], [4.37, 0.967, 5.586], [1.716, 6.491, 9.44], [3.195, 8.031, 6.937], [8.42, 7.643, 3.382], [8.362, 6.783, 7.747], [2.837, 0.265, 1.749], [1.239, 4.778, 3.407], [0.123, 9.853, 7.406], [4.366, 3.29, 6.172], [1.196, 2.44, 4.406], [8.021, 9.862, 5.726], [5.212, 5.584, 6.317], [9.158, 4.113, 4.751], [1.285, 1.649, 8.813], [5.328, 4.224, 6.565], [4.98, 1.994, 6.255], [6.175, 9.644, 8.801], [2.16, 6.961, 3.974], [8.985, 0.74, 6.701], [5.143, 4.996, 2.976], [7.461, 4.467, 7.566], [3.198, 3.637, 5.49], [5.078, 8.415, 5.979], [8.492, 6.138, 3.217], [2.99, 5.058, 5.285], [8.696, 7.914, 7.001], [4.856, 9.588, 4.987], [0.827, 8.92, 3.038], [9.525, 1.26, 3.074], [9.535, 2.782, 2.693], [1.282, 7.262, 0.611], [4.505, 1.927, 0.923], [6.474, 3.619, 7.064], [9.395, 2.173, 6.43], [8.299, 5.103, 4.229], [4.358, 8.725, 7.28], [0.401, 3.596, 3.832], [2.427, 2.498, 5.07], [2.038, 5.565, 4.289], [1.542, 4.501, 0.931], [9.42, 8.969, 0.351], [0.045, 8.475, 7.308], [5.171, 0.412, 2.745], [1.249, 5.286, 2.068], [0.494, 2.379, 1.578], [1.203, 6.697, 1.892], [3.962, 5.968, 5.805], [8.727, 2.953, 5.509], [1.33, 9.696, 1.714]], "Si": [[8.7, 4.014, 8.874], [5.029, 3.341, 9.709], [2.814, 3.697, 8.711], [6.611, 7.904, 3.899], [7.89, 5.452, 1.539], [5.533, 5.218, 1.179], [4.907, 7.514, 0.962], [1.674, 7.734, 7.99], [7.261, 0.902, 7.841], [0.593, 3.002, 7.74], [6.505, 4.251, 3.92], [7.783, 3.229, 2.232], [3.558, 9.131, 9.8], [7.198, 2.377, 9.639], [7.11, 2.296, 4.984], [6.848, 8.862, 0.502], [4.782, 6.775, 3.172]]}}, "run_times": ["melt and quenches on learned NEPs in LAMMPS, and an anneal on PET-MAD-S 1.6, 6 runs (100 atoms): 4,167 to 4,296 s each on 4 vCPUs (Intel Xeon).", "r²SCAN+rVV10 relaxation in VASP, 5 runs (100 atoms): 409 to 537 s each on 16 vCPUs (AMD EPYC, Intel Xeon).", "r²SCAN response to a field in VASP, with no result, 3 runs: 41 to 55 s each on 16 vCPUs (AMD EPYC, Intel Xeon).", "r²SCAN+rVV10 elastic constants in VASP, 5 runs (100 atoms): 377 to 1,365 s each on 16 vCPUs (AMD EPYC, Intel Xeon).", "HSE06 levels in VASP, 4 runs (100 atoms): 72 to 221 s each on 16 vCPUs (AMD EPYC).", "r²SCAN optical spectrum in VASP, 4 runs (100 atoms): 376 to 608 s each on 16 vCPUs (AMD EPYC).", "r²SCAN response to a field in VASP (100 atoms): 1,089 s on 16 vCPUs (Intel Xeon).", "r²SCAN+rVV10 force constants in VASP (100 atoms): 514 s on 16 vCPUs (Intel Xeon)."]}